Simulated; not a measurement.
{"formula": "SrHf(BO3)2", "space_group": "R-3", "property": "Bader charges", "method": {"name": "r²SCAN, with Bader's analysis of the density", "program": "our DFT code", "known_error": "In our tests on over 100 crystals, our DFT code's and VASP's mean charges of an element differed by 0.01 e in the median, and by about 0.3 e at most, in perchlorates, where our DFT code's match a calculation with all the electrons."}, "notes": ["A Bader charge is not an oxidation state: in a salt it's usually smaller, and in an alloy it also counts how the atoms share the space.", "Our own script averages the atoms' charges, and gives any maximum of the density on a bond between two like atoms of a non-metal or metalloid to those atoms.", "The values leave out spin–orbit coupling.", "The remaining notes are on the crystal's structure and ground state.", "The gap in r²SCAN is typically 20 to 30% too narrow, by our tests."], "structure": {"cell": {"a": 5.033, "c": 16.597}, "sites": [["Sr", "3a", 0, 0, 0], ["Hf", "3b", 0, 0, 0.5], ["B", "6c", 0, 0, 0.2395], ["O", "18f", 0.0361, 0.4272, 0.9075]], "relaxed_in": "r²SCAN", "starting_structure": "a calculated one, made by putting other elements into a structure from the Materials Project or the Crystallography Open Database and relaxing it with the learned potential PET-OMat"}, "values": {"mean_charges_e": {"Sr": 1.7, "Hf": 2.8, "B": 2.42, "O": -1.56}, "mean_basin_volumes_Å3": {"Sr": 17.1, "Hf": 9.9, "B": 1.6, "O": 15.2}}, "ground_state": {"method": "r²SCAN", "program": "our DFT code", "energy_above_hull_meV_per_atom": 0, "magnetic_order": "none"}, "run_times": {"this_property": ["Our DFT code, r²SCAN single point with Bader charges (10 atoms, 320 k-points): 13 s on 4 vCPUs (AMD EPYC)."]}}